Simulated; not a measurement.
{"formula": "Au2GaBi", "space_group": "R-3m", "property": "relaxed structure and formation energy", "method": {"name": "r²SCAN", "program": "our DFT code", "known_error": "On compounds other than oxides and halides in our tests, it missed measured formation enthalpies by 0.06 eV per atom and volumes by 1.6% on average. Its competing phases and elements may have used any of our builds. Put on one zero, their energies agreed within 0.13 meV per atom in nine of ten, but about one magnetic run in fifty ended in another state."}, "notes": ["A learned potential took the relaxation's first steps, and DFT finished it. No distortion of lower symmetry was looked for, except any that an order of spins or orbitals brings, so the crystal may be unstable against one.", "The values with spin–orbit coupling rest on a further run, with no atom moved. All the others leave it out. In our tests on six compounds, our DFT code and VASP differed by 0.01 eV per atom on average in the coupling's effect on the formation energy.", "The hull is built from a list of measured and predicted phases of these elements, in the same method. Most of those were relaxed by a learned potential and then loosely by DFT, which in a few left the potential's cell as it was.", "In our tests the cohesive energies of 22 transition metals missed by 0.4 eV per atom on average, and a compound carries its elements' errors in proportion.", "Without spin–orbit coupling, which lowers free atoms of Tl, Pb, Bi and Po, the cohesive energy is too high.", "The states at the Fermi level are averaged over about 0.1 eV.", "The formation energy is relative to fcc Au, α-Ga and rhombohedral Bi.", "Our list of phases has no other structure of this formula, so none was compared."], "values": {"formation_energy_eV_per_atom": -0.062, "energy_above_hull_meV_per_atom": 58, "cohesive_energy_eV_per_atom": 3.05, "band_gap_eV": 0.0, "states_at_fermi_level_per_eV_per_atom": 0.4, "unenhanced_sommerfeld_coefficient_mJ_per_K2_per_mol_of_atoms": 0.93, "density_g_per_cm3": 12.85, "volume_Å3_per_atom": 21.73, "magnetic_order": "none", "formation_energy_with_spin_orbit_eV_per_atom": -0.046, "band_gap_with_spin_orbit_eV": 0.0, "states_at_fermi_level_with_spin_orbit_per_eV_per_atom": 0.38, "dimensions_of_bonding": 3, "is_polar": false, "nearest_neighbours_Å": {"Au–Ga": 2.63, "Au–Bi": 3.02}, "neighbours": {"Au": "3 Ga at 2.63 Å, 3 Bi at 3.02 Å and 3 Au at 3.21 Å", "Ga": "6 Au at 2.63 Å", "Bi": "6 Au at 3.02 Å [octahedron]"}, "shortest_distances_of_other_pairs_Å": {"Ga–Bi": 3.76}, "lowest_mixture_of_other_formulas": [{"formula": "Au3Ga2", "space_group": "Pnma", "share_of_atoms": 0.625, "formation_energy_eV_per_atom": -0.187, "structure_is_from": "Alexandria"}, {"formula": "AuBi", "space_group": "P6_3/mmc", "share_of_atoms": 0.25, "formation_energy_eV_per_atom": -0.012, "structure_is_from": "Alexandria"}, {"formula": "Bi", "share_of_atoms": 0.125}], "energy_above_that_mixture_meV_per_atom": 58}, "structure": {"cell": {"a": 4.174, "c": 17.282}, "sites": [["Au", "6c", 0, 0, 0.2718], ["Ga", "3a", 0, 0, 0], ["Bi", "3b", 0, 0, 0.5]], "relaxed_in": "r²SCAN", "before_relaxation": {"source": "a calculated one from the Alexandria database", "space_group": "R-3m", "cell": {"a": 4.283, "c": 16.866}, "sites": [["Au", "6c", 0, 0, 0.2742], ["Ga", "3a", 0, 0, 0], ["Bi", "3b", 0, 0, 0.5]]}}, "notes_on_the_results": {"notes": ["No lower state came from starting with parallel or opposed spins."]}, "run_times": {"relaxation_and_ground_state": ["The learned potential PET-MAD, first guess at the structure, which DFT may not use (4 atoms): 8 s on 4 vCPUs (AMD EPYC).", "Our DFT code, r²SCAN single point, 8 runs: from 5 s (4 atoms, 392 k-points, light settings) to 26 s (8 atoms, 196 k-points, spin-polarised, light settings) on 4 vCPUs (Intel Xeon), summing to 97 s.", "Our DFT code, r²SCAN relaxation (4 atoms, 500 k-points, 7 steps): 18 s on 4 vCPUs (Intel Xeon).", "Our DFT code, r²SCAN relaxation (4 atoms, 2,560 k-points, 7 steps): 14 s on 16 vCPUs (AMD EPYC).", "Our DFT code, r²SCAN single point with band energies (4 atoms, 675 k-points, bands at 264 k-points): 20 s on 4 vCPUs (Intel Xeon).", "Our DFT code, r²SCAN single point with density of states (4 atoms, 1,568 k-points): 16 s on 4 vCPUs (Intel Xeon).", "Our DFT code, r²SCAN+SOC single point with density of states (4 atoms, 1,568 k-points): 19 s on 16 vCPUs (Intel Xeon).", "Together these used 19 vCPU-minutes."]}}